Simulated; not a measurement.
{"material": "amorphous SiO₂/largely crystalline HfO₂ with an oxide layer of 75% Te and 25% Dy", "family": "dipole layers between amorphous silica and largely crystalline hafnia", "design": {"dopant": "Te", "codopant": "Dy", "share": 25}, "added_cations_1e14_per_cm2": {"Dy": 1.81, "Te": 5.44}, "method": "Learned potentials made this structure. NEP89 quenched the two films, and PET-MAD relaxed them, and then, with every mass set to 25 u, melted the middle of the stack at 5000 K, held it at 3200 K for 4.5 ps, cooled it to 1400 K in 9 ps and then to 100 K, and relaxed it. r²SCAN in our DFT code at 500 eV (PAW, Γ point, dipole correction) then relaxed it for up to 12 steps, towards 0.12 eV/Å. Atoms tagged 0 stayed where the potentials put them, and those tagged 2 moved as one body. The undoped stacks' and crystalline oxides' values were calculated beforehand in our DFT code, with the same PAW files. A threshold shift is the vacuum step of a blank, which is the same stack with a layer of HfO₂, less this stack's. The learned potential is poor for open 4f shells, so it melted Y in place of Dy, and only the DFT relaxation tells the two apart. There Dy is trivalent, with its 4f electrons held in the core, so their levels are left out of the gap.", "check_against_measurements": "This method missed its check: for six elements, differences between mean shifts were 0.32 V off, where 0.25 was allowed and predicting no change gives 0.44. That supports a large change's direction, and not its size. The other quantities are unchecked. Measured with Dy alone, in other stacks: about −0.25 V from a 1 nm cap, of which an unknown share reached the interface (Van Elshocht et al., Journal of Vacuum Science and Technology B 27, 209, 2009). No measured shift was compared for Te.", "limits": "There is no silicon channel, gate metal or fixed charge, and the layer was put at the interface by hand. The potentials have no explicit long-range electrostatics. PET-MAD's energies favour large dipoles more than r²SCAN's do, so it probably exaggerates differences between layers. The slab's free faces can set its gap. The melt's height is fixed by an assumed volume for each oxide, which the added thickness mostly repeats.", "note": "This is one small glass. Its step scatters from glass to glass by 0.6 to 1.2 V, depending on the layer, so only the mean of many is a prediction. A state's shares are as our DFT code divides it among the atoms, and another division would give other shares.", "caution": "Some of these results are doubtful; see the notes after them.", "zero_of_the_shifts": "The blank only adds HfO₂ to HfO₂, which should shift nothing, yet its vacuum step lies 0.26 ± 0.05 V from that of the stack with no layer, for an unknown cause. So the zero of these shifts is unsure by about that much, and those from the blank were mostly more negative than the measured ones.", "threshold_shift_of_all_cells_V": {"mean": -0.775, "standard_error": 0.076, "cells": 127, "mean_from_the_stack_with_no_layer": -0.503}, "r2SCAN": {"vacuum_step_hafnia_less_silica_eV": -0.422, "slab_gap_eV": 2.407, "highest_filled_state_shares": {"Si": 0.0, "O": 0.95, "Hf": 0.05, "Te": 0.0, "Dy": 0.0}, "lowest_empty_state_shares": {"Si": 0.01, "O": 0.42, "Hf": 0.02, "Te": 0.54, "Dy": 0.01}, "threshold_shift_V": -1.511, "largest_force_left_eV_per_angstrom": 0.085, "dopants": {"Dy": {"effective_coordination_number": 4.96, "oxygen_bond_angstrom": 2.243, "share_of_its_oxygens_on_Si": 0.42, "share_of_its_oxygens_on_Hf": 0.33}, "Te": {"effective_coordination_number": 3.39, "oxygen_bond_angstrom": 1.929, "share_of_its_oxygens_on_Si": 0.29, "share_of_its_oxygens_on_Hf": 0.62}}, "Si_O_Si_bridges": 41, "oxygens_on_one_Si": 14, "O_O_bonds": 0}, "structure_from_the_learned_potentials": {"cell_angstrom": [10.5, 10.5, 30.0], "elements": "Si O O O O Si Si O O O Si O Si O O Si Si O Si Si O O O O O O O Si O O Si O O O O O O O Si O Si Si O O Si O Si O O O O Si O O O O Si O O O Si O O Si O O Si O O Si Si Si O Hf Hf O O O O O O O O Hf O Hf O O O O O Hf O Hf O Hf O O O O O Hf Hf O O Hf Hf O O O O O Hf Hf O O O O Hf Hf O O O O Hf Hf O O O O Hf Hf O O Hf Hf O Hf Hf O O O Hf O O Te Te Te Te O O O Te O O O Dy O O O Dy Te O O O O O", "tags": "00000101101101110010101010110010110000110110010101101101111000011010010022122212111111222121212112212111221211122211112212211211122222211221221111111111111111111111111", "positions_angstrom": [[2.89, 8.423, 5.856], [7.888, 6.806, 6.204], [8.286, 2.009, 7.182], [9.665, 8.575, 5.708], [4.387, 8.602, 5.28], [3.136, 4.754, 17.738], [6.776, 9.222, 8.737], [4.156, 3.035, 10.014], [1.451, 6.264, 12.719], [8.072, 8.752, 7.873], [0.475, 2.745, 13.862], [0.076, 5.474, 10.578], [1.938, 3.24, 6.922], [2.023, 9.052, 12.359], [10.164, 8.024, 11.787], [9.086, 5.435, 9.955], [1.843, 8.073, 8.397], [3.144, 2.26, 6.443], [0.883, 8.867, 11.168], [1.388, 6.0, 6.397], [0.793, 1.257, 13.42], [4.971, 0.527, 5.69], [1.271, 3.249, 15.168], [1.742, 9.541, 5.498], [8.25, 6.599, 10.686], [8.966, 5.626, 8.392], [7.335, 10.279, 9.881], [8.697, 7.357, 12.041], [0.643, 9.047, 7.855], [0.4, 2.81, 6.618], [0.092, 1.31, 10.286], [2.182, 4.626, 6.16], [5.662, 10.194, 12.01], [4.141, 4.858, 16.435], [7.006, 9.18, 5.445], [5.868, 2.868, 6.135], [1.496, 6.551, 7.929], [10.315, 5.756, 6.1], [5.111, 10.293, 13.55], [6.071, 8.318, 9.958], [8.16, 8.385, 6.279], [7.993, 2.859, 11.163], [7.748, 3.554, 12.61], [10.125, 0.452, 6.228], [8.85, 5.644, 6.768], [0.433, 3.864, 12.671], [0.329, 9.528, 6.318], [1.792, 8.155, 10.005], [4.987, 1.571, 8.194], [8.494, 3.986, 10.167], [4.086, 0.986, 13.756], [9.874, 1.693, 7.2], [1.513, 2.086, 10.555], [6.578, 2.242, 10.602], [2.157, 7.042, 5.42], [7.67, 8.625, 12.171], [6.682, 9.35, 11.102], [2.408, 4.5, 10.999], [0.348, 10.282, 10.718], [5.635, 9.435, 7.61], [4.702, 1.822, 6.601], [6.578, 3.609, 8.496], [3.113, 8.473, 7.472], [1.084, 5.021, 11.754], [9.265, 1.803, 11.126], [1.97, 3.516, 8.507], [2.542, 3.234, 9.996], [10.328, 1.296, 8.684], [8.047, 4.34, 6.304], [5.58, 2.604, 9.351], [7.188, 3.207, 7.026], [5.518, 9.542, 5.997], [3.532, 2.131, 22.892], [0.031, 0.661, 24.285], [1.634, 7.37, 19.266], [7.027, 2.131, 22.897], [5.276, 4.618, 24.662], [5.282, 7.059, 24.713], [5.121, 8.695, 20.995], [5.283, 9.868, 24.658], [1.61, 4.563, 17.393], [1.106, 7.151, 17.185], [8.987, 8.68, 21.003], [3.447, 9.816, 20.616], [9.249, 1.156, 20.64], [0.08, 4.649, 20.506], [0.028, 4.659, 22.705], [0.026, 7.382, 22.9], [0.037, 9.91, 22.701], [5.568, 7.398, 16.997], [1.784, 9.865, 24.656], [5.317, 7.552, 19.347], [3.529, 4.659, 22.706], [3.588, 4.773, 20.621], [0.029, 2.133, 22.899], [6.881, 4.654, 20.584], [1.739, 8.613, 21.014], [3.53, 7.38, 22.902], [8.777, 4.618, 24.661], [7.244, 3.357, 18.963], [7.034, 7.378, 22.894], [2.247, 1.916, 19.542], [10.486, 3.717, 16.641], [0.171, 8.755, 19.009], [1.784, 1.807, 24.708], [3.532, 0.661, 24.283], [8.166, 4.603, 14.298], [8.776, 7.063, 24.72], [8.257, 4.013, 16.578], [3.856, 0.864, 19.457], [8.747, 3.927, 21.042], [3.536, 9.905, 22.702], [7.03, 5.912, 24.289], [8.778, 3.248, 23.187], [1.846, 0.5, 16.351], [1.809, 0.672, 21.026], [6.901, 2.579, 14.978], [3.457, 6.05, 18.664], [7.029, 0.663, 24.288], [8.779, 8.498, 23.185], [5.148, 6.0, 20.658], [1.777, 4.615, 24.661], [8.784, 9.871, 24.653], [4.323, 8.922, 13.939], [8.832, 1.902, 18.936], [1.779, 8.496, 23.185], [8.871, 10.366, 18.316], [0.79, 0.714, 18.804], [5.229, 3.516, 21.063], [5.277, 1.811, 24.715], [5.279, 3.25, 23.187], [5.283, 8.496, 23.186], [1.773, 7.057, 24.714], [7.03, 9.908, 22.704], [0.025, 5.911, 24.29], [8.7, 7.834, 19.232], [1.84, 3.384, 20.954], [1.78, 3.249, 23.185], [3.527, 5.91, 24.292], [7.083, 1.378, 17.467], [8.778, 1.811, 24.714], [7.031, 4.656, 22.706], [0.007, 10.107, 20.618], [7.3, 6.348, 19.545], [9.418, 2.859, 14.49], [0.173, 10.478, 17.122], [2.93, 7.482, 13.155], [7.949, 1.166, 14.161], [6.615, 3.145, 17.031], [10.33, 3.386, 18.881], [10.101, 6.287, 19.498], [9.88, 5.465, 15.548], [10.305, 7.346, 15.882], [8.805, 0.035, 15.382], [3.508, 3.565, 18.805], [2.113, 7.932, 14.748], [7.269, 9.7, 16.911], [3.423, 8.488, 19.046], [1.832, 5.875, 20.646], [6.391, 10.381, 14.606], [2.288, 0.005, 14.319], [4.924, 6.405, 15.582], [9.917, 1.789, 16.992], [8.625, 6.321, 13.278], [6.826, 8.752, 18.788], [6.438, 5.463, 15.005], [8.782, 7.805, 17.013]]}, "structure_after_r2SCAN": {"cell_angstrom": [10.5, 10.5, 30.0], "elements": "Si O O O O Si Si O O O Si O Si O O Si Si O Si Si O O O O O O O Si O O Si O O O O O O O Si O Si Si O O Si O Si O O O O Si O O O O Si O O O Si O O Si O O Si O O Si Si Si O Hf Hf O O O O O O O O Hf O Hf O O O O O Hf O Hf O Hf O O O O O Hf Hf O O Hf Hf O O O O O Hf Hf O O O O Hf Hf O O O O Hf Hf O O O O Hf Hf O O Hf Hf O Hf Hf O O O Hf O O Te Te Te Te O O O Te O O O Dy O O O Dy Te O O O O O", "tags": "00000101101101110010101010110010110000110110010101101101111000011010010022122212111111222121212112212111221211122211112212211211122222211221221111111111111111111111111", "positions_angstrom": [[2.89, 8.423, 5.856], [7.888, 6.806, 6.204], [8.286, 2.009, 7.182], [9.665, 8.575, 5.708], [4.387, 8.602, 5.28], [3.261, 4.496, 17.69], [6.776, 9.222, 8.737], [4.168, 3.027, 10.008], [1.478, 6.236, 12.74], [8.072, 8.752, 7.873], [0.564, 2.649, 13.82], [0.1, 5.438, 10.587], [1.938, 3.24, 6.922], [2.039, 9.024, 12.343], [10.171, 7.988, 11.763], [9.116, 5.37, 9.95], [1.843, 8.073, 8.397], [3.144, 2.26, 6.443], [0.896, 8.835, 11.164], [1.388, 6.0, 6.397], [0.9, 1.176, 13.341], [4.971, 0.527, 5.69], [1.378, 3.106, 15.131], [1.742, 9.541, 5.498], [8.252, 6.477, 10.737], [8.966, 5.626, 8.392], [7.365, 10.265, 9.874], [8.721, 7.288, 12.06], [0.643, 9.047, 7.855], [0.4, 2.81, 6.618], [0.115, 1.274, 10.279], [2.182, 4.626, 6.16], [5.746, 10.215, 12.002], [4.231, 4.589, 16.358], [7.006, 9.18, 5.445], [5.868, 2.868, 6.135], [1.496, 6.551, 7.929], [10.315, 5.756, 6.1], [5.191, 10.271, 13.539], [6.09, 8.31, 9.955], [8.16, 8.385, 6.279], [8.046, 2.812, 11.134], [7.84, 3.528, 12.566], [10.125, 0.452, 6.228], [8.85, 5.644, 6.768], [0.488, 3.819, 12.675], [0.329, 9.528, 6.318], [1.807, 8.125, 10.001], [4.987, 1.571, 8.194], [8.598, 3.878, 10.085], [4.18, 0.97, 13.774], [9.874, 1.693, 7.2], [1.533, 2.064, 10.538], [6.602, 2.232, 10.589], [2.157, 7.042, 5.42], [7.693, 8.562, 12.153], [6.728, 9.328, 11.098], [2.432, 4.487, 10.994], [0.379, 10.243, 10.678], [5.635, 9.435, 7.61], [4.702, 1.822, 6.601], [6.578, 3.609, 8.496], [3.113, 8.473, 7.472], [1.114, 5.0, 11.769], [9.29, 1.726, 11.134], [1.97, 3.516, 8.507], [2.553, 3.224, 9.992], [10.328, 1.296, 8.684], [8.047, 4.34, 6.304], [5.593, 2.598, 9.353], [7.188, 3.207, 7.026], [5.518, 9.542, 5.997], [3.673, 1.848, 22.832], [0.172, 0.378, 24.225], [1.771, 7.11, 19.189], [7.168, 1.848, 22.836], [5.418, 4.336, 24.602], [5.424, 6.777, 24.653], [5.262, 8.429, 20.912], [5.424, 9.585, 24.598], [1.721, 4.368, 17.381], [1.211, 6.908, 17.093], [9.13, 8.4, 20.924], [3.585, 9.545, 20.549], [9.346, 0.863, 20.576], [0.227, 4.398, 20.459], [0.17, 4.376, 22.645], [0.167, 7.099, 22.84], [0.178, 9.627, 22.641], [5.657, 7.125, 16.926], [1.925, 9.582, 24.596], [5.458, 7.284, 19.281], [3.67, 4.377, 22.646], [3.742, 4.504, 20.568], [0.171, 1.851, 22.839], [7.02, 4.395, 20.546], [1.875, 8.343, 20.94], [3.671, 7.097, 22.842], [8.919, 4.336, 24.6], [7.382, 3.092, 18.921], [7.175, 7.095, 22.833], [2.361, 1.65, 19.474], [10.589, 3.53, 16.629], [0.319, 8.532, 18.925], [1.925, 1.524, 24.648], [3.674, 0.378, 24.223], [8.28, 4.476, 14.298], [8.917, 6.78, 24.66], [8.37, 3.83, 16.582], [3.952, 0.584, 19.356], [8.896, 3.664, 20.978], [3.677, 9.622, 22.641], [7.171, 5.629, 24.229], [8.919, 2.966, 23.127], [1.99, 0.391, 16.389], [1.945, 0.409, 20.957], [7.042, 2.42, 14.954], [3.622, 5.79, 18.597], [7.17, 0.38, 24.227], [8.92, 8.216, 23.124], [5.297, 5.735, 20.6], [1.918, 4.332, 24.601], [8.925, 9.588, 24.592], [4.351, 8.915, 13.852], [8.974, 1.641, 18.886], [1.92, 8.213, 23.124], [8.997, 10.123, 18.189], [0.817, 0.52, 18.767], [5.372, 3.246, 20.989], [5.419, 1.529, 24.655], [5.42, 2.968, 23.127], [5.424, 8.214, 23.126], [1.915, 6.774, 24.654], [7.171, 9.625, 22.644], [0.166, 5.628, 24.23], [8.833, 7.565, 19.152], [1.98, 3.12, 20.89], [1.922, 2.966, 23.125], [3.668, 5.627, 24.232], [7.214, 1.151, 17.388], [8.919, 1.528, 24.654], [7.172, 4.373, 22.645], [0.14, 9.834, 20.576], [7.444, 6.08, 19.474], [9.514, 2.715, 14.444], [0.3, 10.287, 17.067], [2.969, 7.485, 13.135], [8.056, 1.006, 14.132], [6.749, 2.925, 17.024], [10.459, 3.144, 18.824], [10.251, 6.035, 19.436], [9.988, 5.272, 15.498], [10.424, 7.154, 15.801], [8.92, -0.171, 15.286], [3.631, 3.293, 18.735], [2.178, 7.957, 14.72], [7.388, 9.477, 16.834], [3.553, 8.23, 18.97], [1.986, 5.615, 20.559], [6.472, 10.282, 14.587], [2.393, -0.024, 14.329], [5.001, 6.135, 15.528], [10.031, 1.578, 16.906], [8.68, 6.293, 13.33], [6.972, 8.478, 18.695], [6.536, 5.238, 14.988], [8.915, 7.598, 16.924]]}, "notes_on_the_results": {"known_limit": "Where our DFT code holds a lanthanide's 4f shell in the core, it uses pslibrary's PAW files with an added f projector. That projector was set by agreement with VASP, so a repeat in VASP isn't wholly independent. "}, "run_times": ["melt and quench of 2 cells with the learned potential PET-MAD, 64 runs (167 atoms): 2,079 to 9,464 s each on 4 vCPUs (AMD EPYC, Intel Xeon).", "r²SCAN relaxation in our DFT code, 127 runs (167 atoms): 166 to 764 s each on 16 vCPUs (AMD EPYC, Intel Xeon).", "HSE06 single point in our DFT code, 4 runs (167 atoms): 463 to 773 s each on 16 vCPUs (AMD EPYC)."]}